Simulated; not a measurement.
{"formula": "AgZn8", "space_group": "I4/mmm", "property": "plasma frequency and Fermi velocity", "method": {"name": "r²SCAN", "program": "The DFT code and BoltzTraP2 26.3.1", "known_error": "In our tests on 28 metals, its plasma frequencies missed the measured ones by 13% in the median and were mostly too high, most of all in the magnets Fe and FeSn, at 1.7 and 2.6 times the measured."}, "notes": ["BoltzTraP2 interpolated the bands from 997 irreducible k-points. The sums over the Fermi surface are at 300 K, without spin–orbit coupling. The plasma frequency is Drude's, unscreened. All electrons are taken to have one mean free path λ, which isn't calculated. Correlations that make electrons heavier are left out."], "structure": {"cell": {"a": 8.22, "c": 3.869}, "sites": [["Ag", "2a", 0, 0, 0], ["Zn", "8h", 0.3292, 0.3292, 0], ["Zn", "8i", 0.3372, 0, 0]], "relaxed_in": "r²SCAN", "starting_structure": "a calculated one from the Alexandria database"}, "values": {"plasma_frequency_eV": 9.3, "rms_fermi_velocity_1e5_m_per_s": 12.7, "resistivity_times_mean_free_path_1e-16_ohm_m2": 7.58, "lowest_plasma_frequency_eV": 9.03, "highest_plasma_frequency_eV": 9.81, "resistivity_times_mean_free_path_along_best_axis_1e-16_ohm_m2": 7.04, "resistivity_times_mean_free_path_along_worst_axis_1e-16_ohm_m2": 7.89}, "ground_state": {"method": "r²SCAN", "program": "dft", "energy_above_hull_meV_per_atom": 45, "magnetic_order": "none"}, "notes_on_the_results": {"notes": ["The plasma frequency is 9.03 eV in the ab plane and 9.81 along c, with a root mean square of 9.30. On their own k-mesh, these sums have 0.30 states per eV and atom at the Fermi level.", "The resistivity times λ is 7.89 × 10⁻¹⁶ Ω m² in the ab plane and 7.04 along c, with a harmonic mean of 7.58.", "The remaining notes are on the crystal's structure and ground state.", "Another structure of this formula, one from Alexandria in space group C2/m, lies 5 meV per atom below the crystal."]}, "run_times": {"this_property": ["r²SCAN single point with band energies, 2 runs (9 atoms, 320 k-points): 13 s (bands at 78 k-points) and 21 s (bands at 159 k-points) on 4 vCPUs (AMD EPYC).", "r²SCAN single point with band energies, 5 runs (9 atoms, 320 k-points): from 9 s to 18 s (both of those: bands at 320 k-points) on 16 vCPUs, summing to 73 s.", "BoltzTraP2, band interpolation and Boltzmann transport, 4 runs (9 atoms, 7 bands): from 14 s (357 irreducible k-points) to 25 s (78 irreducible k-points) on 4 vCPUs (Intel Xeon), summing to 84 s.", "Together these used 27 vCPU-minutes."]}}